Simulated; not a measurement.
{"formula": "HfMn2Ga4", "space_group": "I4/mmm", "property": "Bader charges", "method": {"name": "r²SCAN, with Bader's analysis of the density", "program": "our DFT code", "known_error": "In our tests on over 100 crystals, our DFT code's and VASP's mean charges of an element differed by 0.01 e in the median, and by about 0.3 e at most, in perchlorates, where our DFT code's match a calculation with all the electrons."}, "notes": ["Sites are numbered by element in the order of the structure's list, and are given only where an element's atoms differ by 0.05 e or more.", "A range is over the atoms of one site, which the magnetic order or its distortion makes unlike.", "A Bader charge is not an oxidation state: in a salt it's usually smaller, and in an alloy it also counts how the atoms share the space.", "Our own script averages the atoms' charges, and gives any maximum of the density on a bond between two like atoms of a non-metal or metalloid to those atoms.", "Electrons between the atoms, as in an electride, count as an atom's unless the density has a maximum there.", "The values leave out spin–orbit coupling.", "The remaining notes are on the crystal's structure and ground state.", "r²SCAN can give a metal moments that are too large, or that the real one lacks, and can choose the wrong order."], "caution": "The crystal's structure or ground state is in some doubt; see the notes after the results.", "values": {"mean_charges_e": {"Hf": 1.42, "Mn": 0.34, "Ga": -0.52}, "charges_of_unlike_sites_e": {"Ga": {"from": -0.55, "to": -0.5}}, "mean_basin_volumes_Å3": {"Hf": 15.5, "Mn": 12.5, "Ga": 16.7}}, "structure": {"cell": {"a": 6.427, "c": 5.191}, "sites": [["Hf", "2a", 0, 0, 0], ["Mn", "4d", 0, 0.5, 0.25], ["Ga", "8h", 0.3039, 0.3039, 0]], "relaxed_in": "r²SCAN", "starting_structure": "a calculated one from the Alexandria database"}, "ground_state": {"method": "r²SCAN", "program": "our DFT code", "energy_above_hull_meV_per_atom": 55, "magnetic_order": "antiferromagnetic"}, "notes_on_the_results": {"notes": ["The remaining notes are on the crystal's structure and ground state.", "In its magnetic order, a distortion strains the crystal by up to 0.5% and shifts atoms by up to 0.01 Å, which is averaged out in the structure that is given."]}, "run_times": {"this_property": ["Our DFT code, r²SCAN single point with Bader charges (14 atoms, 500 k-points, spin-polarised): 27 s on 16 vCPUs (AMD EPYC)."]}}